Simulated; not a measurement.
{"formula": "PdGa6Al", "space_group": "C2/m", "property": "Bader charges", "method": {"name": "r²SCAN, with Bader's analysis of the density", "program": "our DFT code", "known_error": "In our tests on over 100 crystals, our DFT code's and VASP's mean charges of an element differed by 0.01 e in the median, and by about 0.3 e at most, in perchlorates, where our DFT code's match a calculation with all the electrons."}, "notes": ["A Bader charge is not an oxidation state: in a salt it's usually smaller, and in an alloy it also counts how the atoms share the space.", "Our own script averages the atoms' charges, and gives any maximum of the density on a bond between two like atoms of a non-metal or metalloid to those atoms.", "Electrons between the atoms, as in an electride, count as an atom's unless the density has a maximum there."], "values": {"mean_charges_e": {"Pd": -1.05, "Ga": -0.06, "Al": 1.44}, "mean_basin_volumes_Å3": {"Pd": 20.0, "Ga": 18.6, "Al": 8.9}}, "structure": {"cell": {"a": 4.536, "b": 11.845, "c": 5.236, "beta": 89.35}, "sites": [["Pd", "2a", 0, 0, 0], ["Ga", "4i", 0.5024, 0, 0.7522], ["Ga", "8j", 0.1142, 0.199, 0.2474], ["Al", "2c", 0, 0, 0.5]], "relaxed_in": "r²SCAN", "starting_structure": "a calculated one from the Alexandria database"}, "ground_state": {"method": "r²SCAN", "program": "our DFT code", "energy_above_hull_meV_per_atom": 109, "magnetic_order": "none"}, "run_times": {"this_property": ["Our DFT code, r²SCAN single point with Bader charges (8 atoms, 768 k-points): 30 s on 16 vCPUs (Intel Xeon)."]}}